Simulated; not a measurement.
{"formula": "LiUPuS4", "space_group": "Imma", "property": "orbital make-up of the electronic states", "method": {"name": "r²SCAN+rVV10, with Löwdin's projections of the states", "program": "our DFT code", "known_error": "In our tests on 61 crystals, our DFT code and VASP agreed within 0.05 eV on a centre and 1 point on a share nine times in ten, but another choice of orbitals often changes a share by 10 to 60% of itself, and typically moves a centre by 0.1 eV, or by 0.3 for an early metal's d and 0.7 for a metal's p."}, "notes": ["Our DFT code projects the states on free atoms' orbitals, made orthogonal by Löwdin's method, and our own script averages over energy, so counts and shares are approximate.", "The remaining notes are on the crystal's structure and ground state.", "A partly filled 5f shell has several states in r²SCAN, and a calculation can end in one that is up to 0.1 eV per atom above the lowest, with another gap and another ranking of the magnetic orders.", "The ground state's moments on uranium and plutonium are the spins alone, without the orbital moments that spin–orbit coupling brings. The real moments on uranium and plutonium, and their order, may be quite different, or they may vanish.", "r²SCAN puts the filled 5f levels of uranium and plutonium too high and the empty ones too low, which can close a gap, and then makes its magnetic order unreliable.", "r²SCAN+rVV10 can give a metal moments that are too large, or that the real one lacks, and can choose the wrong order."], "caution": "The crystal's structure or ground state is in some doubt; see the notes after the results.", "structure": {"cell": {"a": 8.028, "b": 7.988, "c": 11.345}, "sites": [["Li", "4e", 0, 0.25, 0.6186], ["U", "4c", 0.25, 0.25, 0.25], ["Pu", "4a", 0, 0, 0], ["S", "8h", 0, 0.0191, 0.2458], ["S", "8i", 0.2397, 0.25, 0.0124]], "relaxed_in": "r²SCAN+rVV10", "starting_structure": "a calculated one from the Alexandria database"}, "values": {"filled_shells": null, "shares_at_the_fermi_level_percent": null}, "ground_state": {"method": "r²SCAN+rVV10", "program": "our DFT code", "energy_above_hull_meV_per_atom": 90, "magnetic_order": "ferrimagnetic", "kind_of_order_is_decided_in_this_method": false}, "notes_on_the_results": {"notes": ["A run for this analysis departs from the ground state's: a moment differs by 3.79 μB. So one of the two isn't converged, or they are in different states. For that reason its figures, which follow, don't count as the crystal's values. Filled states per atom, of the shells that this analysis covers, with their centre, and in brackets their mean energies around the 10% and the 90% mark: U 6d, 2.3 electrons at −5.16 eV (−13.04 to −2.74); U 5f, 2.8 electrons at −1.27 eV (−3.09 to −0.42); Pu 6d, 2.0 electrons at −5.32 eV (−13.00 to −2.72); Pu 5f, 5.3 electrons at −1.10 eV (−2.62 to −0.35); S 3p, 4.6 electrons at −3.29 eV (−4.43 to −2.42). Energies are from the Fermi level, and states are counted down to −12 eV, or −17 for U 6d, Pu 6d and S 3p. A shell may have gaps between its marks, and a little weight in a distant band can pull either one far out. The d shells of U and Pu are wide enough to take in part of their neighbours' states, so their counts can be too high. In reality the 5f states of U and Pu are much changed by spin–orbit coupling and by correlation, which are left out, so their figures are only a rough guide.", "A run for this analysis departs from the ground state's: a moment differs by 3.79 μB. So one of the two isn't converged, or they are in different states. For that reason its figures, which follow, don't count as the crystal's values. States at the Fermi level, per eV and per atom of each element: U 6d 0.021, U 5f 0.493, Pu 6d 0.048, Pu 5f 0.094 and S 3p 0.018. So the states there are 3% U 6d, 66% U 5f, 6% Pu 6d, 13% Pu 5f, 10% S 3p and 2% in other orbitals. The d shell of Pu is wide enough to take in part of its neighbours' states, so its share can be too high. All the states, of both spins, per eV and atom: 0.106 at the Fermi level. Below it they average 0.258 over 0.3 eV and 0.667 over 1.5 eV, and above it 0.289 and 0.957. Averaged over about 0.1 eV, the curve that gives those means has 0.008 at its own Fermi level, so the figures at the Fermi level depend much on how the states are smeared and sampled. Within 1.5 eV of the Fermi level, and averaged over about 0.1 eV, that density is highest (2.00) at +1.45 eV. Unaveraged, it is under 0.002, as in a gap or a very light band, from about −0.13 to +0.13 eV. In reality the 5f states of U and Pu are much changed by spin–orbit coupling and by correlation, which are left out, so their figures are only a rough guide.", "The remaining notes are on the crystal's structure and ground state.", "The magnetic order is undecided, since the lowest states are too close to rank with confidence.", "In its magnetic order, a distortion shifts atoms by up to 0.01 Å, which is averaged out in the structure that is given.", "The ground state's bands, in r²SCAN+rVV10, touch or overlap only slightly, and that functional can close a real gap.", "Spin–orbit coupling takes the ground state's density of states at the Fermi level from 0.11 to 0.30 per eV per atom."]}, "run_times": {"this_property": ["Our DFT code, r²SCAN+rVV10 single point with density of states, with its SCF unconverged, 2 runs (28 atoms, 384-point k-mesh for the density of states, spin-polarised): 9.4 min (100 k-points) and 20 min (245 k-points) on 16 vCPUs (AMD EPYC).", "Our DFT code, r²SCAN+rVV10 single point with density of states, 2 runs (28 atoms, 384-point k-mesh for the density of states, spin-polarised): 28 min (100 k-points) and 91 min (245 k-points) on 32 vCPUs.", "Together these used 71 vCPU-hours."]}}